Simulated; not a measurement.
{"formula": "MnV3O8", "space_group": "Cm", "property": "magnetic ground state among collinear orders", "method": {"name": "r²SCAN+U (U = 1.7 eV on Mn and 1 eV on V)", "program": "dft", "known_error": "On oxides and halides with a U in our tests, it told rightly whether a magnet has a net moment or is an antiferromagnet in 158 of 184, missed measured ordered moments by 0.3 μB on average, and gave an order to 10 of 11 that really have none. Its competing phases and elements may have used any of our builds. Put on one zero, their energies agreed within 0.13 meV per atom in nine of ten, but about one magnetic run in fifty ended in another state."}, "notes": ["The moments are spins alone, and a site's is that within a sphere whose radius is about 0.4 of its atom's shortest bond.", "A label such as V1 counts that element's sites, in the structure's order.", "The polarisation is averaged over about 0.1 eV."], "caution": "Some of these results are doubtful; see the notes after them.", "structure": {"cell": {"a": 11.831, "b": 3.731, "c": 6.534, "beta": 106.17}, "sites": [["Mn", "2a", 0, 0, 0], ["V", "2a", 0.1096, 0, 0.5815], ["V", "2a", 0.3046, 0, 0.0116], ["V", "2a", 0.4094, 0, 0.5826], ["O", "2a", 0.0843, 0, 0.326], ["O", "2a", 0.1566, 0, 0.9528], ["O", "2a", 0.2654, 0, 0.6761], ["O", "2a", 0.3498, 0, 0.3192], ["O", "2a", 0.4662, 0, 0.9521], ["O", "2a", 0.5779, 0, 0.615], ["O", "2a", 0.839, 0, 0.0175], ["O", "2a", 0.9507, 0, 0.6398]], "relaxed_in": "r²SCAN+U (U = 1.7 eV on Mn and 1 eV on V)", "starting_structure": "a calculated one from the Alexandria database"}, "values": {"magnetic_order": "ferromagnetic", "kind_of_order_is_decided_in_this_method": false, "net_moment_μB_per_formula_unit": 6.0, "magnetisation_T": 0.5, "site_moments_μB": {"Mn": 3.47, "V1": 0.24, "V2": 0.66, "V3": 0.72, "O1": -0.03, "O2": -0.09, "O3": -0.08, "O4": -0.1, "O5": -0.05, "O7": -0.05}, "spin_polarisation_at_fermi_level_percent": 100, "whole_band_gap_of_the_insulating_spin_eV": 3.19, "list_of_orders": [{"order": "parallel spins", "energy_meV_per_magnetic_atom": 0}, {"order": "spins opposed in none of the Mn–V2 pairs at 2.99 Å, all of the Mn–V3 pairs at 3.23 Å, none of the Mn–V2 pairs at 3.58 Å, none of the V2–V3 pairs at 3.59 Å and none of the Mn–Mn pairs at 3.73 Å", "energy_meV_per_magnetic_atom": 10.1}, {"order": "spins opposed in all of the Mn–V2 pairs at 2.99 Å, all of the Mn–V3 pairs at 3.23 Å, none of the Mn–V2 pairs at 3.58 Å, none of the V2–V3 pairs at 3.59 Å and none of the Mn–Mn pairs at 3.73 Å", "energy_meV_per_magnetic_atom": 10.4}, {"order": "spins opposed in half of the Mn–V2 pairs at 2.99 Å, half of the Mn–V3 pairs at 3.23 Å, all of the Mn–V2 pairs at 3.58 Å, all of the V2–V3 pairs at 3.59 Å and all of the Mn–Mn pairs at 3.73 Å", "energy_meV_per_magnetic_atom": 38}]}, "ground_state": {"method": "r²SCAN+U", "program": "dft", "energy_above_hull_meV_per_atom": 47}, "notes_on_the_results": {"notes": ["By their coarse meshes of k-points, the list's energies can be several meV off.", "The magnetic order is undecided, since the lowest states are too close to rank with confidence. One of them has opposed spins and no net moment, and the values are for another. The pairs that O bridges at over 140° are V–O–V at 3.54 to 3.73 Å (143 to 171°); Mn–O–V at 3.58 Å (159°) and 3.66 Å (163°); and Mn–O–Mn at 3.73 Å (154°).", "This is the lowest state found from 36 collinear starts. The list's distances and energies, per magnetic atom, are from rougher runs with fewer k-points, on the structure relaxed from parallel spins. With the two compared states relaxed and with the full k-points, the best other state (spins opposed in half of the Mn–V2 pairs at 2.99 Å, half of Mn–V3 at 3.23 Å, none of Mn–V2 at 3.58 Å, none of V2–V3 at 3.59 Å and all of Mn–Mn at 3.73 Å) lies 0.8 meV per magnetic atom higher. The list leaves out further states, from +12.2 up. The atoms that count as magnetic here are all of the Mn and 2/3 of the V.", "The electrons with a U may settle in several states, and this is the lowest that a search found in this cell.", "It is a half-metal, with its gap in the minority spin.", "The crystal comes out as a metal with its U, which suits insulators: a U favours moments, and an order of charges or orbitals that would open a gap can be missed."]}}